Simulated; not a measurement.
{"formula": "SrPtV2O8", "space_group": "P-3m1", "property": "orbital make-up of the electronic states", "method": {"name": "r²SCAN, with Löwdin's projections of the states", "program": "our DFT code", "known_error": "In our tests on 61 crystals, our DFT code and VASP agreed within 0.05 eV on a centre and 1 point on a share nine times in ten, but another choice of orbitals often changes a share by 10 to 60% of itself, and typically moves a centre by 0.1 eV, or by 0.3 for an early metal's d and 0.7 for a metal's p."}, "notes": ["Our DFT code projects the states on free atoms' orbitals, made orthogonal by Löwdin's method, and our own script averages over energy, so counts and shares are approximate.", "A shell's centre is the mean energy of the middle 80% of its filled states, over all its element's atoms, and its marks are the means around their 10% and 90% points. Its count includes its share of the bonds, so a formally empty shell has one too.", "What a shell has below the lowest energy that is counted, as in the 2s bands of N, O and F, is left out, so its count can be short.", "Energies are from the valence-band top, and states are counted down to −12 eV. A shell may have gaps between its marks, so its centre is a mean and needn't be a level. Weight in a distant band can pull a mark far out, and the centre too.", "The shares of the highest filled and the lowest empty state are means over any states that are degenerate with them. Those within 0.3 eV can differ, since a flatter band nearby can outweigh that state.", "The rest of the states lies in shells that aren't named, such as most elements' outer s, or in no orbital, as between the atoms. Most metals' empty p shells aren't projected on, so their neighbours' counts and shares take in part of that weight.", "The empty d shell of Sr is projected on for the shares, and not for the counts.", "The d shell of Sr is wide enough to take in part of the neighbours' states, so its weight in the filled states can be too high.", "These states are calculated without spin–orbit coupling, which would split Pt 5d.", "The remaining notes are on the crystal's structure and ground state.", "In our tests on thirteen oxides of pentavalent V, the gap in r²SCAN was from 13% narrower than the measured one to 30% wider, and more often wider."], "values": {"filled_shells": {"Pt 5d": {"electrons_per_atom": 7.4, "centre_eV": -4.0, "lower_mark_eV": -6.8, "upper_mark_eV": -0.3}, "V 3d": {"electrons_per_atom": 3.0, "centre_eV": -3.68, "lower_mark_eV": -6.0, "upper_mark_eV": -1.9}, "O 2p": {"electrons_per_atom": 4.9, "centre_eV": -2.97, "lower_mark_eV": -5.9, "upper_mark_eV": -0.9}}, "shares_within_0.3_eV_of_the_valence_band_top_percent": {"O 2p": 59, "Pt 5d": 36, "V 3d": 2, "Sr 4d": 1, "the rest": 1}, "shares_within_0.3_eV_of_the_conduction_band_bottom_percent": {"V 3d": 33, "Pt 5d": 31, "O 2p": 25, "the rest": 11}, "shares_of_the_highest_filled_state_percent": {"O 2p": 61, "Pt 5d": 36, "V 3d": 1, "the rest": 1}, "shares_of_the_lowest_empty_state_percent": {"V 3d": 40, "Pt 5d": 28, "O 2p": 22, "the rest": 10}}, "structure": {"cell": {"a": 5.497, "c": 6.803}, "sites": [["Sr", "1a", 0, 0, 0], ["Pt", "1b", 0, 0, 0.5], ["V", "2d", "1/3", "2/3", 0.2453], ["O", "2d", "1/3", "2/3", 0.005], ["O", "6i", 0.1587, 0.8413, 0.3152]], "relaxed_in": "r²SCAN", "starting_structure": "a calculated one from the Alexandria database"}, "ground_state": {"method": "r²SCAN", "program": "our DFT code", "energy_above_hull_meV_per_atom": 51, "magnetic_order": "none"}, "run_times": {"this_property": ["Our DFT code, r²SCAN single point with density of states, 2 runs (12 atoms, 144 k-points, 1,152-point k-mesh for the density of states): 9 to 11 s each on 16 vCPUs (AMD EPYC).", "Of these, the runs added for the analysis of the shells (methods run: r²SCAN) used 2.9 vCPU-minutes.", "Of these, the runs added for the analysis of the band edges (methods run: r²SCAN) used 2.4 vCPU-minutes.", "A calculation may also rest on runs that weren't added for it."]}}